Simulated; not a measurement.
{"formula": "NaCd2Cl5", "space_group": "Cmcm", "property": "spin–orbit splittings at the band edges", "method": {"name": "r²SCAN with spin–orbit coupling", "program": "dft", "known_error": "In our tests on 11 semiconductors with no atom heavier than tellurium, r²SCAN's split-off energies were typically 5% under the measured ones (in Carrier and Wei, arXiv:cond-mat/0403409), while its gaps are usually too narrow, and its spin splittings have had only one test against measurement (Sakano et al., arXiv:1205.3005)."}, "notes": ["The bands, and so the gap, were made self-consistent with spin–orbit coupling, with no atom moved.", "The crystal has an inversion, which with time reversal keeps every level twofold, so no band's spins are split.", "Coordinates of k are in the reciprocal axes of the conventional cell.", "The remaining notes are on the crystal's structure and ground state.", "The gap of a halide in r²SCAN+rVV10 is typically 25 to 35% too narrow, by our tests."], "values": {"r²SCAN_gap_without_the_coupling_eV": 3.4, "r²SCAN_gap_with_the_coupling_eV": 3.39, "valence_top_at": "near k = (0.56, 0, 0)", "conduction_bottom_at": "Γ", "valence_spin_splitting_meV": 0, "valence_spin_splitting_coefficient_α_eV_Å": 0, "conduction_spin_splitting_meV": 0, "conduction_spin_splitting_coefficient_α_eV_Å": 0}, "structure": {"cell": {"a": 5.269, "b": 12.614, "c": 12.892}, "sites": [["Na", "4c", 0, 0.2205, 0.25], ["Cd", "8f", 0, 0.1393, 0.5585], ["Cl", "4c", 0, 0.7799, 0.25], ["Cl", "8f", 0, 0.0519, 0.1213], ["Cl", "8f", 0, 0.3242, 0.0512]], "relaxed_in": "r²SCAN+rVV10", "starting_structure": "a calculated one from the Alexandria database"}, "ground_state": {"method": "r²SCAN+rVV10", "program": "dft", "energy_above_hull_meV_per_atom": 60, "magnetic_order": "none"}, "notes_on_the_results": {"notes": ["Without the coupling, neither edge is a threefold level that lies clear of the other bands, so no split-off energy is given."]}, "run_times": {"this_property": ["r²SCAN single point, 2 runs (16 atoms): 13 s (24 k-points) and 24 s (80 k-points) on 4 vCPUs (Intel Xeon).", "r²SCAN single point with band energies (16 atoms, 24 k-points, bands at 50 k-points): 14 s on 16 vCPUs (Intel Xeon).", "r²SCAN single point with band energies (16 atoms, 24 k-points, bands at 11 k-points): 17 s on 4 vCPUs (Intel Xeon).", "r²SCAN+SOC single point with band energies (16 atoms, 24 k-points, with a search for the band edges over many further k-points): 23 s on 16 vCPUs (Intel Xeon).", "Together these used 13 vCPU-minutes."]}}